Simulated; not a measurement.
{"formula": "Ba3Tb2O5Cl2", "space_group": "I4/mmm", "property": "Seebeck coefficient against doping and temperature", "of": {"carriers": "holes"}, "method": {"name": "Boltzmann equation at a constant relaxation time, on r²SCAN's bands with spin–orbit coupling", "program": "VASP 6.6.1 and BoltzTraP2 26.3.1", "known_error": "In our only tests with gaps over 1 eV in r²SCAN, on three oxides and TiCoSb, whose gaps reach 2.2 eV, it fell short of all 14 measured coefficients, typically by a third."}, "notes": ["The bands are VASP's, with its own PAW files, since our DFT code can't give spin–orbit coupling with the PAW files that we made to hold 4f in the core. So their gap without the coupling can differ from the ground state's.", "BoltzTraP2 interpolated the bands from 86 k-points that symmetry leaves distinct, and misses further points near the edges by about 1 meV.", "Each mass is that of one parabolic band with as many holes and the same conductivity or Seebeck coefficient.", "While one sign of carrier conducts, the coefficient depends on how the relaxation time changes with energy, and not on its length. The second set of values has scattering in proportion to the density of states, which in doped crystals missed measurements by more, nearly always falling short, and sometimes had the wrong sign.", "Doping only moves the Fermi level in the static crystal's bands, which is crude at 10²¹ per cm³. Phonon drag and polarons are left out, and whether the crystal can be so doped or so heated isn't calculated.", "The remaining notes are on the crystal's structure and ground state.", "Tb is calculated as trivalent, with its 4f electrons held in the core, so their moment and levels are left out. Its PAW file is pslibrary's, regenerated with an added f projector that was set by agreement with VASP.", "Tb's filled 4f level can really lie above the anions' bands, and narrow the gap greatly.", "The gap in r²SCAN is usually too narrow, unless a real 4f level lies inside it."], "caution": "Some of these results are doubtful; see the notes after them.", "structure": {"cell": {"a": 4.444, "c": 24.975}, "sites": [["Ba", "2a", 0, 0, 0], ["Ba", "4e", 0, 0, 0.162], ["Tb", "4e", 0, 0, 0.4141], ["O", "2b", 0, 0, 0.5], ["O", "8g", 0, 0.5, 0.0975], ["Cl", "4e", 0, 0, 0.2944]], "relaxed_in": "r²SCAN", "starting_structure": "a calculated one from the Open Quantum Materials Database"}, "values": {"net_doping_per_cm3": [1e+18, 1e+19, 1e+20, 1e+21], "seebeck_coefficient_microvolt_per_K": {"300 K": [554, 357, 174, 63], "600 K": [667, 469, 278, 135], "900 K": [746, 548, 353, 183]}, "seebeck_coefficient_with_scattering_by_density_of_states_microvolt_per_K": {"300 K": [497, 300, 116, 11], "600 K": [588, 390, 198, 45], "900 K": [651, 453, 258, 87]}, "seebeck_coefficient_by_axis_microvolt_per_K": {"a": {"300 K": [554, 357, 174, 63], "600 K": [667, 469, 278, 135], "900 K": [746, 548, 353, 183]}, "c": {"300 K": [469, 273, 102, 95], "600 K": [600, 403, 222, 153], "900 K": [739, 542, 356, 237]}}, "conductivity_over_relaxation_time_1e18_per_ohm_m_s": {"300 K": [0.024, 0.24, 2.2, 16], "600 K": [0.019, 0.19, 1.9, 15], "900 K": [0.016, 0.16, 1.6, 14]}, "conductivity_over_relaxation_time_by_axis_1e18_per_ohm_m_s": {"a": {"300 K": [0.036, 0.36, 3.3, 24], "600 K": [0.029, 0.29, 2.8, 23], "900 K": [0.024, 0.24, 2.3, 20]}, "c": {"300 K": [0.00015, 0.0014, 0.009, 0.027], "600 K": [6.5e-05, 0.00064, 0.0054, 0.031], "900 K": [4.4e-05, 0.00044, 0.0042, 0.034]}}, "fermi_level_below_the_valence_band_top_eV": {"300 K": [-0.11, -0.05, 0.03, 0.17], "600 K": [-0.27, -0.15, -0.03, 0.14], "900 K": [-0.47, -0.29, -0.11, 0.1]}, "conductivity_mass_in_electron_masses": {"300 K": [1.2, 1.2, 1.3, 1.8], "600 K": [1.5, 1.5, 1.5, 1.9], "900 K": [1.8, 1.8, 1.8, 2.1]}, "seebeck_mass_in_electron_masses": {"300 K": [1.6, 1.6, 1.6, 2.2], "600 K": [1.9, 1.9, 2.0, 2.6], "900 K": [2.3, 2.4, 2.4, 2.8]}, "highest_power_factor_over_relaxation_time_1e10_W_per_m_K2_s": {"300 K": 7.1, "600 K": 28, "900 K": 46}, "doping_at_that_power_factor_per_cm3": {"300 K": 2e+20, "600 K": 1e+21, "900 K": 1e+21}, "seebeck_coefficient_at_that_power_factor_microvolt_per_K": {"300 K": 134, "600 K": 135, "900 K": 183}, "gap_of_these_bands_eV": 3.9}, "ground_state": {"method": "r²SCAN", "program": "our DFT code", "energy_above_hull_meV_per_atom": 6, "magnetic_order_without_4f_moments": "none"}, "notes_on_the_results": {"notes": ["The bands have a gap of 3.90 eV, against a gap of 4.02 eV without spin–orbit coupling. The 4f electrons of Tb are held in the core. That leaves out their moments, which would scatter the carriers, and their levels, which may lie in the gap and trap them.", "Within 0.3 eV of their top, the valence bands have maxima at Γ (one valley), at the zone-boundary point k = (0, 0, 1) (one valley, 0.05 eV lower), at Γ (one valley, 0.21 eV lower), at the zone-boundary point k = (0, 0, 1) (one valley, 0.25 eV lower) and further off at other points. Here k is in the reciprocal axes of the conventional cell. Valleys with a barrier of under 15 meV between them count as one.", "The values without an axis are for grains of all orientations side by side. It can conduct under 5% as well along c as it does at best, so the coefficient there is of little use.", "The highest power factor is sought among the dopings of 10¹⁷ to 10²¹ per cm³ that give the coefficient the carriers' own sign, and leave the Fermi level within 0.5 eV of the gap. At 600 and 900 K it is still rising at one of those limits."]}, "run_times": {"this_property": ["VASP, r²SCAN single point, 2 runs (12 atoms): 66 s (25 k-points, light settings) and 3.0 min (100 k-points) on 4 vCPUs (Intel Xeon).", "VASP, r²SCAN single point with band energies (12 atoms, 49 k-points, bands at 63 k-points): 9.5 min on 4 vCPUs (Intel Xeon).", "VASP, r²SCAN+SOC single point with band energies, 3 runs (12 atoms, 49 k-points): from 11 min (bands at 31 k-points) to 15 min (bands at 53 k-points) on 16 vCPUs, summing to 37 min.", "BoltzTraP2, band interpolation and Boltzmann transport (12 atoms, 30 bands, 86 irreducible k-points): 8 s on 4 vCPUs (Intel Xeon).", "BoltzTraP2, band interpolation and search for valleys (12 atoms, 30 bands, 86 irreducible k-points): 3 s on 4 vCPUs (Intel Xeon).", "Together these used 11 vCPU-hours."]}}